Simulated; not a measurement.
{"formula": "Ti5Rh4Cu", "space_group": "P4/mmm", "property": "relaxed structure and formation energy", "method": {"name": "r²SCAN", "program": "dft", "known_error": "On alloys and other crystals with few anions or none in our tests, it missed measured formation enthalpies by 0.05 eV per atom and volumes by 1.5% on average. Its competing phases and elements may have used any of our builds. Put on one zero, their energies agreed within 0.13 meV per atom in nine of ten, but about one magnetic run in fifty ended in another state."}, "notes": ["A learned potential took the relaxation's first steps, and DFT finished it. No distortion of lower symmetry was looked for, except any that an order of spins or orbitals brings, so the crystal may be unstable against one.", "The hull is built from a list of measured and predicted phases of these elements, in the same method. Most of those were relaxed by a learned potential and then loosely by DFT, which in a few left the potential's cell as it was.", "In our tests the cohesive energies of 22 transition metals missed by 0.4 eV per atom on average, and a compound carries its elements' errors in proportion.", "The states at the Fermi level are averaged over about 0.1 eV.", "A label such as Ti1 counts that element's sites, in the structure's order.", "The formation energy is relative to ω-Ti (lower in r²SCAN than its usual form), fcc Rh and fcc Cu.", "Our list of phases has no other structure of this formula, so none was compared."], "caution": "Some of these results are doubtful; see the notes after them.", "values": {"formation_energy_eV_per_atom": -0.641, "energy_above_hull_meV_per_atom": 50, "cohesive_energy_eV_per_atom": 5.55, "band_gap_eV": 0.0, "states_at_fermi_level_per_eV_per_atom": 0.98, "unenhanced_sommerfeld_coefficient_mJ_per_K2_per_mol_of_atoms": 2.31, "density_g_per_cm3": 8.09, "volume_Å3_per_atom": 14.67, "magnetic_order": "antiferromagnetic", "kind_of_order_is_decided_in_this_method": true, "net_moment_μB_per_formula_unit": 0.0, "dimensions_of_bonding": 3, "is_polar": false, "nearest_neighbours_Å": {"Ti–Rh": 2.65, "Ti–Cu": 2.66}, "neighbours": {"Ti1": "8 Rh at 2.66 Å and 6 Ti (4 at 3.08 and 2 at 3.10 Å)", "Ti2": "8 Rh (4 at 2.65 and 4 at 2.68 Å) and 6 Ti (4 at 3.08, 1 at 3.10 and 1 at 3.11 Å)", "Ti3": "4 Cu at 2.66 Å, 4 Rh at 2.71 Å and 6 Ti (1 at 3.04, 4 at 3.08 and 1 at 3.11 Å)", "Rh1": "8 Ti (4 at 2.66 and 4 at 2.68 Å) and 6 Rh (1 at 3.06, 1 at 3.07 and 4 at 3.08 Å)", "Rh2": "8 Ti (4 at 2.65 and 4 at 2.71 Å), 5 Rh (1 at 3.07 and 4 at 3.08 Å) and 1 Cu at 3.13 Å", "Cu": "8 Ti at 2.66 Å, 4 Cu at 3.08 Å and 2 Rh at 3.13 Å"}, "lowest_mixture_of_other_formulas": [{"formula": "TiRh", "space_group": "Cmcm", "share_of_atoms": 0.65, "formation_energy_eV_per_atom": -0.814, "structure_is_by_analogy": true}, {"formula": "Ti2Rh", "space_group": "I4/mmm", "share_of_atoms": 0.225, "formation_energy_eV_per_atom": -0.667, "structure_is_from": "the Materials Project"}, {"formula": "TiCu4", "space_group": "Pnma", "share_of_atoms": 0.125, "formation_energy_eV_per_atom": -0.091, "structure_is_from": "the Materials Project"}], "energy_above_that_mixture_meV_per_atom": 50}, "structure": {"cell": {"a": 3.081, "c": 15.452}, "sites": [["Ti", "1a", 0, 0, 0], ["Ti", "2g", 0, 0, 0.2004], ["Ti", "2g", 0, 0, 0.4018], ["Rh", "2h", 0.5, 0.5, 0.099], ["Rh", "2h", 0.5, 0.5, 0.2976], ["Cu", "1d", 0.5, 0.5, 0.5]], "relaxed_in": "r²SCAN", "before_relaxation": {"source": "a calculated one from the Alexandria database", "space_group": "P4/mmm", "cell": {"a": 3.13, "c": 15.301}, "sites": [["Ti", "1a", 0, 0, 0], ["Ti", "2g", 0, 0, 0.2014], ["Ti", "2g", 0, 0, 0.4017], ["Rh", "2h", 0.5, 0.5, 0.0996], ["Rh", "2h", 0.5, 0.5, 0.3002], ["Cu", "1d", 0.5, 0.5, 0.5]]}}, "notes_on_the_results": {"notes": ["In a separate calculation of its elastic constants at 0 K, a strain lowered the structure's energy, so it came out mechanically unstable. These values are for it undistorted.", "DFT often gives a metal weak moments that the real one lacks, so this one's may not be real."]}, "run_times": {"relaxation_and_ground_state": ["The learned potential PET-MAD, first guess at the structure, which DFT may not use (10 atoms): 9 s on 4 vCPUs (AMD EPYC).", "r²SCAN single point, 14 runs (10 atoms): from 10 s (256 k-points, light settings) to 65 s (576 k-points, spin-polarised) on 4 vCPUs (AMD EPYC), summing to 6.0 min.", "r²SCAN single point, 3 runs (20 atoms, 128 k-points, spin-polarised, light settings): 11 to 20 s each on 16 vCPUs (AMD EPYC), summing to 46 s.", "r²SCAN relaxation, 4 runs (10 atoms): from 13 s (576 k-points, 4 steps) to 45 s (576 k-points, spin-polarised, 5 steps) on 16 vCPUs (AMD EPYC), summing to 1.9 min.", "r²SCAN single point with band energies (10 atoms, 576 k-points, bands at 162 k-points, spin-polarised): 32 s on 16 vCPUs (AMD EPYC).", "Together these used 76 vCPU-minutes."]}}